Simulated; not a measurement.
{"guest": "B", "face": "RuAl(110)", "about": "B in place of Ru, from the face inwards. That bears on whether it gathers at the face of a growing film of RuAl, or is buried in it. The face was cut from the crystal with a = 2.99 Å, with Al and Ru outermost. In r²SCAN+rVV10 a thinner clean slab has a lower magnetic state, which isn't used.", "method": "Plane-wave PAW DFT in VASP 6.6.1, with its usual datasets at 450 eV. rev-vdW-DF2 made the structures, from the proposals of the learned potential PET-MAD. RPBE, BEEF-vdW and r²SCAN+rVV10 are single points on those, with all lengths scaled to each one's own lattice. The face is an ideal one, in a small cell with no other defect, and energies are electronic unless they say otherwise. The slab is Al36Ru36, 10.6 Å thick with its lowest 24 atoms held, in a cell of 0.76 nm² by 24.1 Å. Its k-mesh is 3×3 for structures and 4×4 shifted for energies, which are extrapolated from a Gaussian smearing of 0.2 eV, and have a dipole correction. The slab's runs have no spin, and each state was tested for a magnet from one start in rev-vdW-DF2. Against rev-vdW-DF2's, lengths are +1.0% in RPBE, +0.6% in BEEF-vdW, -0.4% in r²SCAN+rVV10. The guest is counted from BH3 less 3/2 H2, in the gas, and the atom that it replaces from solid Ru, which needn't be in equilibrium with this compound.", "search": "One Ru atom was replaced in each of 3 of its planes. At each site, PET-MAD relaxed 32 starts up to 1.5 Å off the site, and DFT the lowest one or two that stayed within 2.4 Å of it and left the other atoms on theirs. Any structure in which whole planes of the film had slid was set aside, even if lower, since these values are for the unfaulted film. The guest may be lower between the atoms, on top of the face, or where a neighbour has filled the site, none of which is sought here, and nor is any barrier.", "known_errors": ["Our check against measurements, mostly quoted ones, had only lone atoms in pure metals, with no halogen and only two on a lattice site. It added the interstitials' zero-point energies. For the deepest H's energy against the enthalpy of solution in the bulk, in 14 cases (H), rev-vdW-DF2 was off by a mean 0.11 eV (24% of their mean size), and by 21% in the changes between them, which met our mark. The first figure is 42% in RPBE, 52% in BEEF-vdW and 23% in r²SCAN+rVV10. For the face's state against the deepest, beside the enthalpy of segregation, in 15 cases (C, S, Si and H), rev-vdW-DF2 was off by a mean 0.29 eV (23% of their mean size), and by 56% in the changes between them, which missed our mark. The first figure is 25% in RPBE, 25% in BEEF-vdW and 30% in r²SCAN+rVV10. Those on a lattice site were off by 0.70 eV (50%) and 0.75 eV (79%), against measurements that we had marked beforehand as weak.", "In random samples, the differences between a case's states and tops moved by a mean 0.01 eV (1% of their mean size) and at most 0.10 eV, in 174 cases, with two more k-points each way in rev-vdW-DF2. Lone atoms' formation energies then moved by a mean 0.01 eV (1% of their mean size) and at most 0.14 eV, in 171 cases. The Bader charges' grid wasn't tested.", "Our DFT code, a second code with its own datasets, differed on the energies between states and tops by a mean 0.02 eV (1% of their mean size) and at most 0.14 eV, in 122 cases, and in r²SCAN+rVV10 by a mean 0.02 eV (1% of their mean size) and at most 0.15 eV, in 122 cases. It didn't repeat the formation energies.", "On lattice sites, a larger slab moved those differences in rev-vdW-DF2 by a mean 0.11 eV (13% of their mean size) and at most 0.53 eV, in 18 cases, and the formation energies by a mean 0.09 eV (5% of their mean size) and at most 0.59 eV, in 20 cases.", "Between the atoms, a larger slab moved those differences in rev-vdW-DF2 by a mean 0.08 eV (4% of their mean size) and at most 0.37 eV, in 9 cases, and the formation energies by a mean 0.05 eV (4% of their mean size) and at most 0.20 eV, in 9 cases.", "With three times the starts, on the same potential, 1 of 119 states and 1 of 15 tops were new or over 0.05 eV lower."], "sites": [{"site_under_the_outermost_atoms_Å": 0.0, "the_guest_lies": "beside or over the vacancy, rather than in it", "formation_energy_eV": {"rev-vdW-DF2": -0.37, "RPBE": 0.03, "BEEF-vdW": 0.09, "r²SCAN+rVV10": -0.17, "range": "0.46 eV, 279% of their mean size", "signs": "differ"}, "energy_over_that_at_4.2_Å_eV": {"rev-vdW-DF2": -1.47, "RPBE": -1.32, "BEEF-vdW": -1.34, "r²SCAN+rVV10": -1.5, "range": "0.18 eV, 13% of their mean size", "signs": "agree"}, "in_rev-vdW-DF2": {"move_off_the_site_Å": 1.31, "height_over_the_clean_face's_outermost_atoms_Å": -0.48, "nearest_neighbours_Å": {"Ru": [2.0, 2.04], "Al": [2.12, 2.12]}, "bader_charge_e": -0.71, "largest_move_of_a_film_atom_Å": 0.59, "it_and_its_neighbours_Å": "B 0.00 0.00 -0.48; Ru -0.08 1.94 -0.01; Ru -0.85 -1.27 -1.83; Al -1.97 0.02 0.31; Al 0.60 0.84 -2.33"}}, {"site_under_the_outermost_atoms_Å": 2.1, "the_guest_lies": "beside or over the vacancy, rather than in it", "formation_energy_eV": {"rev-vdW-DF2": -0.12, "RPBE": 0.25, "BEEF-vdW": 0.36, "r²SCAN+rVV10": 0.18, "range": "0.48 eV, 211% of their mean size", "signs": "differ"}, "energy_over_that_at_4.2_Å_eV": {"rev-vdW-DF2": -1.22, "RPBE": -1.09, "BEEF-vdW": -1.07, "r²SCAN+rVV10": -1.15, "range": "0.15 eV, 13% of their mean size", "signs": "agree"}, "in_rev-vdW-DF2": {"move_off_the_site_Å": 1.22, "height_over_the_clean_face's_outermost_atoms_Å": -1.25, "nearest_neighbours_Å": {"Ru": [2.08, 2.11, 2.13], "Al": [2.24, 2.43, 2.43]}, "bader_charge_e": -0.3, "largest_move_of_a_film_atom_Å": 0.84, "it_and_its_neighbours_Å": "B 0.00 0.00 -1.25; Ru -1.78 0.12 -0.17; Ru 1.33 1.21 -0.15; Ru 0.66 -1.88 -2.02; Al 0.35 -1.04 0.70; Al 2.25 0.09 -2.16; Al -1.80 -1.35 -2.16"}}, {"site_under_the_outermost_atoms_Å": 4.2, "the_guest_lies": "beside or over the vacancy, rather than in it", "formation_energy_eV": {"rev-vdW-DF2": 1.1, "RPBE": 1.34, "BEEF-vdW": 1.43, "r²SCAN+rVV10": 1.33, "range": "0.33 eV, 25% of their mean size", "signs": "agree"}, "in_rev-vdW-DF2": {"move_off_the_site_Å": 1.0, "height_over_the_clean_face's_outermost_atoms_Å": -3.46, "nearest_neighbours_Å": {"Al": [2.12, 2.47, 2.49, 2.49], "Ru": [2.25, 2.32, 2.33]}, "bader_charge_e": -0.69, "largest_move_of_a_film_atom_Å": 0.53, "it_and_its_neighbours_Å": "B 0.00 0.00 -3.46; Al 0.39 -1.11 -1.70; Ru 0.72 -2.03 -4.11; Ru -1.96 -0.14 -2.23; Ru 1.63 1.12 -2.22; Al -1.74 -1.58 -4.24; Al -0.70 2.02 -2.18; Al 2.36 -0.13 -4.25"}}], "run_times": ["rev-vdW-DF2 single points on a crystal at several volumes in VASP, 2 runs (2 atoms): 370 to 379 s each on 16 vCPUs (AMD EPYC).", "RPBE single points on a crystal at several volumes in VASP, 2 runs (2 atoms): 29 to 45 s each on 16 vCPUs (AMD EPYC).", "BEEF-vdW single points on a crystal at several volumes in VASP, 2 runs (2 atoms): 378 to 384 s each on 16 vCPUs (AMD EPYC).", "r²SCAN+rVV10 single points on a crystal at several volumes in VASP, 2 runs (2 atoms): 96 to 132 s each on 16 vCPUs (AMD EPYC).", "a search with the learned potential PET-MAD, 4 runs (72 atoms): 50 to 97 s each on 16 vCPUs (AMD EPYC, Intel Xeon).", "rev-vdW-DF2 relaxation of a slab in VASP, with the learned potential PET-MAD choosing the steps, 7 runs (72 atoms): 670 to 1,348 s each on 16 vCPUs (AMD EPYC, Intel Xeon).", "rev-vdW-DF2 single point on a slab in VASP, with Bader's charges by critic2, 6 runs (72 atoms): 606 to 923 s each on 16 vCPUs (AMD EPYC, Intel Xeon).", "RPBE, BEEF-vdW and r²SCAN+rVV10 single points on a slab in VASP, 4 runs (72 atoms): 2,503 to 5,086 s each on 16 vCPUs (AMD EPYC, Intel Xeon).", "rev-vdW-DF2 test for spin in VASP, 4 runs (72 atoms): 1,953 to 2,730 s each on 16 vCPUs (AMD EPYC, Intel Xeon).", "rev-vdW-DF2 relaxation of a molecule, and its single points in four functionals, in VASP, 2 runs (2 to 4 atoms): 132 to 462 s each on 16 vCPUs (AMD EPYC)."]}